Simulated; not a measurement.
{"formula": "MoTe2", "space_group": "P-6m2", "property": "effective masses", "method": {"name": "r²SCAN+rVV10 without spin–orbit coupling or phonons, as the bare bands' conductivity masses, averaged over each edge's carriers at 300 K", "program": "The DFT code and BoltzTraP2 26.3.1", "known_error": "In our tests against HSE06 with spin–orbit coupling, r²SCAN's mean masses were 8% off for the electrons of 12 semiconductors and 13% off for the holes of nine, which were mostly too light."}, "notes": ["A carrier's mass is the harmonic mean over directions.", "The distance to the next band is the least at one k-point, among the states within 0.1 eV of the edge.", "Spin–orbit coupling on its heavy atoms can change the masses markedly.", "Coordinates of k are in the reciprocal axes of the conventional cell.", "The remaining notes are on the crystal's structure and ground state.", "Without spin–orbit coupling, a narrow gap in r²SCAN+rVV10 of a compound of Sb, Te, Hg or Tl can be too wide as well as too narrow."], "caution": "Some of these results are doubtful; see the notes after them.", "structure": {"cell": {"a": 3.54, "c": 22.015}, "sites": [["Mo", "1a", 0, 0, 0], ["Mo", "2h", "1/3", "2/3", 0.3222], ["Te", "2g", 0, 0, 0.2406], ["Te", "2g", 0, 0, 0.4037], ["Te", "2h", "1/3", "2/3", 0.0815]], "relaxed_in": "r²SCAN+rVV10", "starting_structure": "a calculated one from the Alexandria database"}, "values": {"electron_mass_mₑ": 0.63, "electron_masses_by_direction_mₑ": {"in the ab plane": 0.59, "along c": 0.74}, "electron_density_of_states_mass_mₑ": 2.0, "effective_density_of_conduction_states_at_300_K_per_cm3": 7.3e+19, "conduction_bottom_at": "near k = (0.2, 0.2, 0)", "distance_to_the_next_conduction_band_eV": 0.08, "hole_mass_mₑ": 1.9, "hole_masses_by_direction_mₑ": {"in the ab plane": 1.3, "along c": 20}, "hole_density_of_states_mass_mₑ": 2.0, "effective_density_of_valence_states_at_300_K_per_cm3": 7e+19, "valence_top_at": "A", "distance_to_the_next_valence_band_eV": 0.04}, "ground_state": {"method": "r²SCAN+rVV10", "program": "dft", "energy_above_hull_meV_per_atom": 11, "magnetic_order": "none"}, "notes_on_the_results": {"notes": ["With spin–orbit coupling the valence top is at H, so the holes' masses may differ from these.", "The remaining notes are on the crystal's structure and ground state.", "The crystal lies 11 meV per atom above another structure of this formula, a measured one (COD 9009147) in space group P6_3/mmc."]}, "run_times": {"this_property": ["r²SCAN+rVV10 single point with band energies, 2 runs (9 atoms, 162 k-points): 18 s (bands at 38 k-points) and 19 s (bands at 1 k-point) on 4 vCPUs (AMD EPYC).", "r²SCAN+rVV10 single point with band energies, 4 runs (9 atoms, 162 k-points): from 12 s (bands at 246 k-points) to 26 s (bands at 320 k-points) on 16 vCPUs (AMD EPYC), summing to 81 s.", "BoltzTraP2, band interpolation and Boltzmann transport (9 atoms, 6 bands, 413 irreducible k-points): 5 s on 4 vCPUs (Intel Xeon).", "Together these used 24 vCPU-minutes."]}}